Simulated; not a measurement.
{"material": "amorphous Al₅₄B₂₆Si₂₀ oxynitride with 50% N", "nominal_atomic_percent": {"Al": 23.68, "B": 11.4, "N": 28.07, "O": 28.07, "Si": 8.77}, "how_its_cells_were_made": "The learned potential PET-MAD-S 1.6 cooled 6 melts of about 101 atoms (starting temperature 3800 to 4300 K) at 110 to 120 K/ps, with its pressure corrected to DFT's, to 45% of their starting temperature, and then to 300 K in a few ps. VASP, in r²SCAN+rVV10 without spin, then relaxed each glass's atoms and volume at 0 K. Springs kept the hot anions from pairing. So fast a quench leaves more disorder than a real glass has, and the composition may really crystallise or unmix.", "caution": "Some of these results are doubtful; see the notes after them.", "cell": "Number 3 of 6. One cell's values scatter about the glass's.", "atoms_in_the_cell": {"Al": 25, "B": 12, "N": 29, "O": 30, "Si": 9}, "structure": {"method": "A learned potential's quench, last relaxed in r²SCAN+rVV10 by our DFT code.", "cubic_cell_side_angstrom": 10.384, "positions_angstrom": {"Al": [[1.03, 9.52, 5.21], [0.68, 5.1, 1.35], [9.37, 0.0, 2.17], [3.09, 0.22, 9.16], [6.74, 4.26, 4.76], [9.97, 8.77, 10.28], [4.13, 8.9, 1.36], [8.87, 2.28, 7.7], [8.24, 5.07, 7.35], [6.65, 7.49, 0.21], [3.77, 0.67, 6.53], [5.04, 5.84, 8.55], [0.4, 1.62, 10.19], [2.59, 3.01, 1.96], [5.04, 9.4, 4.37], [0.43, 10.13, 7.67], [7.93, 0.87, 9.76], [6.38, 4.98, 1.3], [3.88, 5.71, 0.95], [7.1, 7.87, 2.78], [5.4, 7.04, 5.54], [10.11, 2.57, 2.82], [3.94, 5.1, 3.82], [9.79, 8.07, 7.03], [0.43, 7.83, 2.9]], "B": [[5.07, 3.18, 2.7], [7.58, 2.16, 1.53], [1.78, 4.12, 9.65], [6.65, 9.99, 1.89], [9.13, 0.01, 4.96], [4.5, 2.71, 8.65], [6.46, 8.1, 7.78], [2.37, 6.12, 8.25], [9.14, 6.3, 0.06], [1.88, 7.46, 0.63], [5.94, 3.79, 7.22], [3.1, 7.97, 4.04]], "N": [[8.95, 6.55, 6.61], [9.69, 9.56, 5.96], [9.11, 2.39, 9.56], [2.11, 0.62, 5.72], [8.64, 1.72, 2.32], [4.26, 2.2, 2.02], [4.87, 4.62, 2.31], [3.95, 0.06, 0.31], [0.1, 4.34, 2.83], [0.61, 5.27, 5.43], [3.26, 7.42, 0.81], [7.38, 3.5, 0.98], [6.06, 2.86, 3.76], [1.52, 5.11, 8.45], [2.66, 3.83, 3.7], [9.69, 5.07, 0.13], [4.82, 3.98, 7.93], [8.59, 7.49, 0.04], [6.69, 0.94, 0.94], [7.49, 1.01, 7.95], [1.35, 8.51, 6.9], [5.41, 0.57, 5.64], [7.08, 3.76, 6.54], [3.89, 8.2, 5.51], [2.36, 4.51, 0.57], [5.97, 8.73, 1.46], [3.45, 6.82, 7.95], [5.48, 5.93, 10.3], [7.84, 0.7, 5.14]], "O": [[10.06, 0.13, 3.89], [6.02, 6.81, 7.28], [1.16, 7.96, 9.99], [1.67, 8.36, 4.05], [7.68, 4.75, 8.96], [1.39, 2.89, 9.41], [1.79, 3.24, 6.61], [1.33, 0.37, 9.13], [9.53, 7.21, 3.89], [7.18, 6.37, 1.96], [0.39, 2.6, 4.6], [5.3, 5.36, 5.01], [5.93, 0.15, 3.19], [3.79, 9.0, 3.19], [6.77, 8.97, 6.78], [9.65, 9.07, 8.51], [1.01, 1.99, 1.57], [9.65, 3.91, 7.3], [3.8, 1.66, 8.05], [1.08, 6.76, 1.67], [0.07, 9.06, 1.74], [9.39, 0.13, 0.21], [8.24, 5.04, 4.51], [3.64, 9.63, 7.73], [10.33, 1.45, 7.04], [6.25, 8.01, 4.33], [6.41, 8.37, 9.06], [7.91, 9.45, 2.45], [3.27, 6.65, 3.66], [4.95, 2.54, 9.89]], "Si": [[0.78, 4.47, 6.96], [6.96, 0.21, 6.59], [9.41, 6.04, 5.02], [4.92, 1.37, 0.71], [3.0, 8.25, 7.01], [6.42, 1.28, 4.29], [1.11, 1.93, 5.93], [1.11, 4.21, 4.16], [8.47, 3.88, 10.11]]}}, "density": {"method": "The volume that VASP's r²SCAN+rVV10 gave after the learned potential's quench.", "known_error": "It was 4% from the measured density (root mean square) in 45 oxide glasses and dense films.", "g_per_cm3": 2.88}, "thermal_conductivity": {"method": "Calculated by the harmonic theory of Allen and Feldman, in r²SCAN+rVV10 without spin, by our plane-wave PAW DFT code. That relaxed the cell's atoms again at its volume, to 0.003 eV/Å, and found its force constants by perturbation theory, at 500 eV and Γ. They were interpolated to 4×4×4 wavevectors, with the long-ranged forces of the Born charges. A mode's diffusivity sums its couplings to the others by the heat flux, and we gave that sum's delta function a Gaussian's standard deviation of 1.6 meV, which is four spacings of the lower half of the modes. The modes have Bose–Einstein statistics, and the structure is frozen at every temperature. Anharmonicity, the long free paths of sound waves, any electrons' heat and a film's interfaces are left out.", "known_error": "It usually reads low, and it failed its check on films. For about 55 bulk oxide glasses at room temperature, it gave a median 0.8 of the measured value, and 0.65 to 1.1 for eight in ten. About a quarter of those were measured as diffusivities, which we multiplied by our own heat capacities. For 19 oxide and nitride films the median was 0.8 too, but that range was 0.5 to 1.6, and it predicted the changes between one laboratory's films no better than assuming none. In–Zn and In–Ga–Zn oxides read 0.45 to 0.75, and no oxide of Hf or Zr could be checked. Other temperatures are nearly unchecked, and the cold values can be much lower still, as Si₃N₄'s was at 100 K.", "cautions": ["Some of these results are doubtful; see the notes after them."], "at_300_k_w_per_m_k": 1.25, "along_x_y_and_z_at_300_k_w_per_m_k": [1.12, 1.31, 1.33], "by_temperature_w_per_m_k": {"100 K": 0.496, "150 K": 0.771, "200 K": 0.981, "250 K": 1.14, "300 K": 1.25, "400 K": 1.41, "500 K": 1.5, "600 K": 1.55}, "notes_on_the_results": {"cautions": ["In this cell, halving or doubling the Gaussian changes the value at 100 K by 13%."]}}, "dielectric_response": {"method": "Perturbation theory in r²SCAN+rVV10 by our DFT code, on a shifted 2×2×2 mesh, with the ions' part from the harmonic modes at Γ. One soft mode can dominate that part in a cell.", "known_error": "These weren't themselves checked against measurements. In 356 oxide cells both constants were a median 2% above those of a method in VASP, whose static constant erred by about 25% against measured oxides. That one was 1.6 to 1.8 times too high for five of nine films with much La or Zr, and only 0.4 to 0.6 of the four highest measured constants, those of Nb₂O₅, SrTa₂O₆, LaLuO₃ and a bismuth borate.", "electronic_dielectric_constant": 3.39, "static_dielectric_constant": 7.92, "mean_born_charges_e": {"Al": 2.78, "B": 2.09, "N": -2.23, "O": -1.94, "Si": 3.16}}, "notes_on_the_results": {"caution": ["In this cell, as last relaxed in r²SCAN+rVV10 by our DFT code, boron has only two neighbours within 2 Å at 3 of 12 sites. The learned potential's fast quench often leaves such atoms, which a real glass needn't have. In r²SCAN+rVV10, cells with them typically have a harmonic mode at 1,800 to 2,100 cm⁻¹, which cells without them lack."]}, "run_times": ["r²SCAN+rVV10 relaxation, perturbation theory with a field and Allen–Feldman sums in our DFT code (105 atoms): 367 s on 16 vCPUs (AMD EPYC)."]}